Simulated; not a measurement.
{"material": "amorphous Nb₂O₅", "defect": "holes trapped by the film itself, singly and as a closed-shell pair", "method": "These results are calculated by density functional theory, in the hybrid HSE06 unless a key names another functional. The film is modelled by 6 periodic cells, with no surface, which were chosen from 8 for a low energy and a wide gap. First the learned potential PET-MAD-S 1.6 quenched them from the melt at about 60 K/ps, with springs to keep hot anions from pairing. r²SCAN then aged each by keeping whichever of over 100 local disturbances lowered it, and r²SCAN+rVV10 relaxed it to zero stress. Plain r²SCAN then relaxed its atoms once more. Each site is one cell, with the deepest trap that was found in it at each charge. A pair can lie elsewhere than a single carrier, or switch several bonds, so U needn't be one trap's. Our plane-wave PAW DFT code relaxed each charge at fixed volume and spin, first in r²SCAN (500 eV) from distorted starts and from the neighbouring charges' structures, and then in HSE06 (450 eV) from the best of those, at Γ. Spin–orbit coupling and zero-point motion are left out. Charged cells have Kumagai and Oba's correction, and vertical levels that of Gake et al., both in our own code, with the film's dielectric constants from perturbation theory in r²SCAN, at Γ in one to three of its cells.", "known_error": "In our tests, mostly on vacancies, H and main-group guests in oxides and nitrides, a site's thermodynamic level in HSE06 moved by 0.05 eV in VASP at the same structures (root mean square), by 0.2 in a cell four times as large, and by 0.2 with 60% more starts, which moved a mean of six sites by 0.1. Most hardly moved, and a few by 1 eV or more. Those starts moved HSE06's vertical levels by 0.4 eV, and formation energies in both HSE06 and r²SCAN by 0.2, apart from two sites in Si₃N₄. Where we compared them, HSE06's gaps of such cells lay from about 1.5 eV under measured ones (SiO₂ and AlN) to about 1 over (Nb₂O₅), so whether a level near an edge is in a real film's gap isn't settled.", "check_against_measurements": "In HSE06, eleven vertical levels in amorphous oxides were 0.9 eV from measured absorption, photoemission and detrapping energies (root mean square), which misses our bar of 0.6, though an absorption also has the attraction that these leave out. The error in a change was 1.2 eV, against 2.1 for predicting none. HSE06's thermodynamic levels in two silicate glasses failed against redox potentials in melts: under 80% of pairs were in order, and changes were worse than predicting none. A melt compensates each charge and these cells don't, and the errors follow the defect's charge, by about 1 eV for each unit.", "warnings": ["Some of these results are doubtful; see the notes after them."], "definitions": "A level is the Fermi level at which two relaxed charges are equal in energy, whatever barrier lies between them. A vertical level keeps the atoms of its first charge, and has no attraction between electron and hole. Each method's edges are its own highest filled and lowest empty levels of the same cell with nothing added. They can be tail states, and they and the film's own traps can lie on the miscoordinated atoms that a fast quench leaves. U is the level at which a charge gains an electron less that at which it loses one. A carrier counts as spread if under about half of it lies in a sphere of 15 atoms' volume. So small a cell can't hold a shallow, hydrogen-like state. A state with no unpaired electron is spin-restricted. Each method has its own state of each charge, which is the lowest that it found, except that one with a spread carrier has to be 0.7 eV lower to count. Charges that weren't tried can be lower, as the film itself can trap further carriers. A bond is any contact within 0.45 Å of the covalent radii's sum that no third atom bridges at over 80°. An atom's spin or share is that in its Voronoi cell.", "charges_tried": ["+2", "+1", "0"], "site": "6 of 6", "the_host_cells_atoms_by_number_of_bonds_in_r2scan": {"Nb": {"5": 9, "6": 20, "7": 1}, "O": {"2": 53, "3": 22}}, "structure_before_relaxing_made_from_the_r2scan_host": {"lattice_angstrom": [[11.808, 0.078, 0.172], [0.081, 12.061, 0.189], [0.17, 0.193, 11.564]], "positions_angstrom": {"Nb1": [1.4, 2.1, 8.36], "Nb2": [10.5, 6.53, 1.92], "Nb3": [9.65, 1.28, 10.69], "Nb4": [4.35, 5.59, 1.29], "Nb5": [10.53, -0.18, 7.41], "Nb6": [2.66, 8.62, 11.53], "Nb7": [7.25, 11.59, 5.54], "Nb8": [3.78, 3.42, 11.04], "Nb9": [8.13, 6.07, 8.19], "Nb10": [0.38, 10.86, 0.09], "Nb11": [7.42, 11.78, 2.17], "Nb12": [10.66, 3.67, 7.76], "Nb13": [3.9, 12.07, 6.89], "Nb14": [3.47, 6.8, 9.14], "Nb15": [1.7, 10.19, 8.16], "Nb16": [0.68, 6.82, 7.58], "Nb17": [5.21, 10.24, 10.02], "Nb18": [7.76, 9.81, 8.14], "Nb19": [9.31, 5.23, 4.68], "Nb20": [3.85, 11.84, 0.8], "Nb21": [2.68, 10.87, 4.25], "Nb22": [6.18, 6.66, 3.49], "Nb23": [5.4, 8.5, 6.5], "Nb24": [10.26, 8.27, 10.38], "Nb25": [0.39, 8.08, 4.06], "Nb26": [10.78, 11.49, 3.69], "Nb27": [6.91, 3.83, 10.69], "Nb28": [8.99, 3.09, 1.9], "Nb29": [7.23, 8.33, 1.03], "Nb30": [9.76, 2.01, 5.07], "O31": [9.65, 0.31, 9.01], "O32": [8.76, 11.16, 7.08], "O33": [6.53, 8.37, 2.99], "O34": [4.56, 5.55, 3.13], "O35": [7.86, 4.0, 0.78], "O36": [9.3, 9.25, 8.92], "O37": [8.95, 4.15, 8.1], "O38": [3.13, 1.52, 7.48], "O39": [3.54, 11.09, 2.6], "O40": [8.52, 8.05, 11.17], "O41": [2.12, 8.45, 7.82], "O42": [8.92, 11.32, 3.78], "O43": [4.06, 8.52, 9.94], "O44": [11.63, 10.32, 7.73], "O45": [5.38, 2.93, 10.02], "O46": [1.07, 11.57, 3.88], "O47": [8.59, 12.14, 0.4], "O48": [10.52, 1.47, 3.41], "O49": [10.65, 0.1, 5.48], "O50": [1.2, 9.24, 1.0], "O51": [8.76, 3.35, 3.97], "O52": [7.39, 7.77, 7.79], "O53": [10.42, 3.85, 5.63], "O54": [1.55, 10.18, 10.07], "O55": [5.68, 9.51, 8.2], "O56": [1.85, -0.2, 0.31], "O57": [0.6, 7.28, 5.76], "O58": [7.88, 1.55, 2.22], "O59": [11.63, 7.89, 9.05], "O60": [11.06, 9.59, 4.28], "O61": [0.93, 3.16, 7.03], "O62": [9.0, 7.5, 2.02], "O63": [0.61, 0.41, 8.04], "O64": [2.15, 5.81, 8.1], "O65": [5.83, 7.07, 5.28], "O66": [11.31, 5.48, 7.65], "O67": [4.27, 9.58, 5.63], "O68": [11.33, 2.8, 9.3], "O69": [7.06, 9.7, 6.09], "O70": [6.43, 11.58, 3.91], "O71": [2.22, 11.02, 6.42], "O72": [6.16, 9.24, 11.4], "O73": [7.09, 10.8, 9.58], "O74": [10.04, 2.34, 0.6], "O75": [3.72, 12.33, 5.03], "O76": [10.76, 6.7, 0.09], "O77": [7.69, 5.64, 3.65], "O78": [3.58, 10.91, 8.48], "O79": [8.21, 2.59, 10.23], "O80": [10.92, 9.77, 11.18], "O81": [10.13, 4.73, 2.36], "O82": [9.44, 6.61, 9.2], "O83": [2.89, 4.44, 0.81], "O84": [3.63, 1.73, 0.57], "O85": [8.56, 5.84, 6.23], "O86": [6.29, 6.77, 12.87], "O87": [10.43, 6.61, 4.22], "O88": [5.85, 12.08, 6.72], "O89": [8.09, 1.23, 5.4], "O90": [7.86, 10.03, 1.57], "O91": [5.8, 11.97, 1.4], "O92": [12.19, 7.25, 2.57], "O93": [4.55, 7.18, 7.61], "O94": [3.89, 10.16, 11.7], "O95": [3.44, 7.24, 1.1], "O96": [5.35, 4.08, 0.52], "O97": [11.53, 12.59, 11.05], "O98": [1.99, 9.0, 4.07], "O99": [11.13, 11.21, 1.91], "O100": [4.16, 5.46, 10.14], "O101": [2.41, 2.93, 9.84], "O102": [6.97, 5.29, 9.54], "O103": [1.99, 7.28, 10.41], "O104": [4.86, 12.02, 10.57], "O105": [10.28, 1.85, 7.01]}}, "gap_in_hse06_ev": 4.32, "gap_in_r2scan_ev": 3.23, "levels": [{"charges": "+2/+1", "above_valence_edge_in_hse06_ev": 1.89, "below_conduction_edge_in_hse06_ev": 2.43, "above_valence_edge_in_r2scan_ev": 0.94}, {"charges": "+1/0", "above_valence_edge_in_hse06_ev": 0.96, "below_conduction_edge_in_hse06_ev": 3.36, "above_valence_edge_in_r2scan_ev": 0.26}, {"charges": "+2/0", "above_valence_edge_in_hse06_ev": 1.42, "below_conduction_edge_in_hse06_ev": 2.89, "above_valence_edge_in_r2scan_ev": 0.6}], "vertical_levels": [{"from_charge": "+2", "to_charge": "+1", "above_valence_edge_in_hse06_ev": 4.35, "below_conduction_edge_in_hse06_ev": -0.03, "notes_on_hse06": ["Here it lies within the conduction band."]}, {"from_charge": "+1", "to_charge": "+2", "above_valence_edge_in_hse06_ev": -0.34, "below_conduction_edge_in_hse06_ev": 4.66, "notes_on_hse06": ["Here it lies within the valence band."]}, {"from_charge": "+1", "to_charge": "0", "above_valence_edge_in_hse06_ev": 2.58, "below_conduction_edge_in_hse06_ev": 1.74}], "u_by_charge_in_hse06_ev": {"+1": -0.93}, "states_in_hse06": [{"charge": "+2", "unpaired_electrons": 0, "carriers": "bound", "lowest_of_the_charges_tried_at_fermi_levels": "below 1.42 eV", "correction_included_in_hse06_ev": 0.1, "new_bonds_between_anions": ["O40–O62 at 1.44 Å"], "trapped_pairs": [{"what": "two holes, in a new bond", "mainly_on": [{"atom": "O40", "bonds": "O at 1.44, Nb at 1.98, Nb at 2.22 Å"}, {"atom": "O62", "bonds": "O at 1.44, Nb at 2.05 Å"}]}], "unpaired_electrons_tried_in_either_method": [0], "starts": {"HSE06": 2, "r²SCAN": 12}, "largest_force_ev_per_angstrom": 0.044, "relaxed_positions_of_atoms_that_moved_over_0.15_angstrom": {"Nb2": [10.71, 6.29, 1.92], "Nb3": [9.53, 1.16, 10.7], "Nb7": [7.27, 11.58, 5.7], "Nb19": [9.11, 5.21, 4.7], "Nb22": [5.99, 6.57, 3.53], "Nb24": [10.41, 8.22, 10.41], "Nb25": [0.65, 8.13, 3.93], "Nb29": [6.95, 8.3, 1.11], "O32": [8.77, 11.04, 7.2], "O33": [6.3, 8.31, 3.0], "O34": [4.4, 5.52, 3.12], "O36": [9.02, 9.17, 9.44], "O40": [8.77, 7.78, 11.84], "O41": [2.0, 8.56, 7.76], "O42": [9.08, 11.26, 3.58], "O47": [8.52, 11.98, 0.4], "O57": [0.58, 7.32, 5.61], "O60": [11.23, 9.53, 4.11], "O62": [8.95, 7.31, 1.64], "O64": [2.08, 5.91, 8.01], "O66": [11.27, 5.6, 7.55], "O68": [11.44, 2.9, 9.2], "O70": [6.58, 11.54, 4.03], "O72": [6.22, 9.08, 11.25], "O73": [6.96, 10.88, 9.56], "O74": [9.98, 2.2, 0.53], "O76": [10.92, 6.7, 0.15], "O77": [7.48, 5.53, 3.69], "O80": [11.04, 9.68, 11.21], "O81": [10.38, 4.52, 2.05], "O82": [9.39, 6.58, 9.42], "O87": [10.07, 6.53, 3.87], "O90": [7.68, 9.93, 1.65], "O92": [12.32, 6.96, 2.67], "O97": [11.43, 12.47, 11.0], "O98": [2.22, 9.0, 3.99], "O99": [11.32, 11.3, 1.93], "O105": [10.42, 1.91, 6.93]}}, {"charge": "+1", "unpaired_electrons": 1, "carriers": "bound", "correction_included_in_hse06_ev": 0.01, "atoms_with_most_spin": [{"atom": "O72", "spin": 0.82, "bonds": "Nb at 2.04, Nb at 2.10 Å"}], "other_minima": [{"uncorrected_energy_over_this_in_hse06_ev": 0.23, "unpaired_electrons": 1}, {"uncorrected_energy_over_this_in_hse06_ev": 0.47, "unpaired_electrons": 1}], "unpaired_electrons_tried_in_either_method": [1], "starts": {"HSE06": 7, "r²SCAN": 12}, "largest_force_ev_per_angstrom": 0.03, "relaxed_positions_of_atoms_that_moved_over_0.15_angstrom": {"Nb7": [7.21, 11.67, 5.71], "Nb29": [7.35, 8.27, 1.21], "O33": [6.66, 8.28, 3.15], "O40": [8.52, 8.21, 11.23], "O42": [9.12, 11.36, 3.45], "O46": [1.19, 11.56, 3.98], "O48": [10.74, 1.45, 3.51], "O51": [8.93, 3.34, 3.89], "O56": [1.97, -0.22, 0.2], "O70": [6.62, 11.61, 4.0], "O73": [7.05, 10.66, 9.66], "O81": [10.19, 4.73, 2.14], "O90": [7.68, 10.02, 1.59], "O94": [4.04, 10.11, 11.71], "O99": [11.41, 11.24, 1.93]}}, {"charge": "0", "unpaired_electrons": 0, "lowest_of_the_charges_tried_at_fermi_levels": "above 1.42 eV", "unpaired_electrons_tried_in_either_method": [0], "starts": {"HSE06": 2, "r²SCAN": 4}, "largest_force_ev_per_angstrom": 0.044, "relaxed_positions_of_atoms_that_moved_over_0.15_angstrom": {"Nb7": [7.21, 11.65, 5.71], "O42": [9.07, 11.36, 3.51], "O70": [6.59, 11.59, 4.01], "O99": [11.34, 11.23, 1.92]}}], "notes_on_the_results": {"warnings": ["A later check found that this learned potential's quench tends to leave Nb₂O₅ too open. We haven't tested how that affects the defects."]}}